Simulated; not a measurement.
{"formula": "Tl2FeF6", "space_group": "P-1", "property": "relaxed structure and formation energy", "method": {"name": "r²SCAN+U (U = 2.5 eV on Fe)", "program": "our DFT code", "known_error": "On oxides and halides with a U in our tests, it missed measured formation enthalpies by 0.03 eV per atom and volumes by 1% on average. Its competing phases and elements may have used any of our builds. Put on one zero, their energies agreed within 0.13 meV per atom in nine of ten, but about one magnetic run in fifty ended in another state."}, "notes": ["A learned potential took the relaxation's first steps, and DFT finished it. No distortion of lower symmetry was looked for, except any that an order of spins or orbitals brings, so the crystal may be unstable against one.", "The values with spin–orbit coupling rest on a further run, with no atom moved and the spins started along c. All the others leave it out. In our tests on six compounds, our DFT code and VASP differed by 0.01 eV per atom on average in the coupling's effect on the formation energy.", "The hull is built from a list of measured and predicted phases of these elements, in the same method. Most of those were relaxed by a learned potential and then loosely by DFT, which in a few left the potential's cell as it was.", "The energies of the metals with a U, and of O₂, F₂ and Cl₂, each have a shift that is fitted to measured formation enthalpies.", "In our tests on fluorides of Cr and Co, the method favoured the metal's higher valence by about 0.2 eV per metal atom, which bears on the energy above the hull.", "The states at the Fermi level are averaged over about 0.1 eV.", "A label such as Tl1 counts that element's sites, in the structure's order.", "The formation energy is relative to hcp Tl, Fe's fitted energy and F₂'s fitted energy.", "r²SCAN+U can choose the wrong magnetic order, or give one to a crystal that really has none."], "caution": "Some of these results are doubtful; see the notes after them.", "structure": {"cell": {"a": 5.025, "b": 6.683, "c": 8.783, "alpha": 83.3, "beta": 88.25, "gamma": 73.84}, "sites": [["Tl", "2i", 0.1061, 0.2567, 0.3873], ["Tl", "2i", 0.2133, 0.7516, 0.892], ["Fe", "2i", 0.4551, 0.7536, 0.2594], ["F", "2i", 0.1154, 0.8661, 0.1403], ["F", "2i", 0.2024, 0.357, 0.6225], ["F", "2i", 0.2606, 0.8493, 0.4435], ["F", "2i", 0.3779, 0.3308, 0.9367], ["F", "2i", 0.4011, 0.4775, 0.2928], ["F", "2i", 0.4829, 0.9713, 0.7734]], "relaxed_in": "r²SCAN+U (U = 2.5 eV on Fe)", "before_relaxation": {"source": "a calculated one from the Open Quantum Materials Database", "space_group": "Fm-3m", "cell": {"a": 8.052}, "sites": [["Tl", "8c", 0.25, 0.25, 0.25], ["Fe", "4a", 0, 0, 0], ["F", "24e", 0.2261, 0, 0]]}}, "values": {"formation_energy_eV_per_atom": -2.206, "energy_above_hull_meV_per_atom": 105, "band_gap_eV": 0.0, "states_at_fermi_level_per_eV_per_atom": 0.16, "unenhanced_sommerfeld_coefficient_mJ_per_K2_per_mol_of_atoms": 0.39, "density_g_per_cm3": 6.83, "volume_Å3_per_atom": 15.63, "magnetic_order": "ferromagnetic", "kind_of_order_is_decided_in_this_method": false, "net_moment_μB_per_formula_unit": 4.11, "formation_energy_with_spin_orbit_eV_per_atom": -2.169, "band_gap_with_spin_orbit_eV": 0.0, "states_at_fermi_level_with_spin_orbit_per_eV_per_atom": 0.15, "dimensions_of_bonding": 3, "is_polar": false, "nearest_neighbours_Å": {"Fe–F": 1.93, "Tl–F": 2.35}, "neighbours": {"Tl1 and Tl2": "6 F at 2.35 to 2.73 Å and 1 Tl at 2.99 Å", "Fe": "6 F at 1.93 to 1.97 Å [FeF₆ octahedron, angles 84 to 95°]", "F1, F2, F3, F4 and F6": "1 Fe at 1.94 to 1.97 Å and 2 Tl at 2.35 to 2.69 Å", "F5": "1 Fe at 1.93 Å and 2 Tl at 2.43 and 2.73 Å"}, "shortest_distances_of_other_pairs_Å": {"Tl–Fe": 3.49}, "lowest_mixture_of_other_formulas": [{"formula": "TlFeF4", "space_group": "C2/c", "share_of_atoms": 0.667, "formation_energy_eV_per_atom": -2.45, "structure_is_by_analogy": true}, {"formula": "TlF2", "space_group": "C2/c", "share_of_atoms": 0.333, "formation_energy_eV_per_atom": -2.032, "structure_is_from": "OQMD"}], "energy_above_that_mixture_meV_per_atom": 105}, "notes_on_the_results": {"notes": ["The crystal's relaxation began in space group Fm-3m with 9 atoms in the primitive cell, and didn't keep that symmetry.", "Through its 6 F, Tl1 shares edges with 3 Tl and 1 Fe, and corners with 4 Fe. Through its 6 F, Tl2 shares edges with 3 Tl and 2 Fe, and corners with 2 Fe. Through its 6 F, Fe shares edges with 3 Tl, and corners with 6 Tl.", "Another structure of this formula, one from OQMD in space group I4/mmm, lies 79 meV per atom above the crystal.", "The magnetic order is undecided, since the lowest states are too close to rank with confidence.", "Occupations of the d shells' natural orbitals, out of 1 for each spin, with U = 2.5 eV on Fe: Fe, majority 0.99 × 5 and minority 0.21, 0.20, 0.09 × 2, 0.08.", "The electrons with a U may settle in several states, and this is the lowest that a search found in this cell.", "Its Fermi level lies about 0.8 eV above a gap of about 0.5 eV, with 2 electrons between them for every 18 atoms, and about 0.7 eV below a gap of about 1.1 eV, with 2 holes between them for every 18 atoms.", "The crystal comes out as a metal with its U, which suits insulators: a U favours moments, and an order of charges or orbitals that would open a gap can be missed."]}, "run_times": {"relaxation_and_ground_state": ["The learned potential PET-OMat, first guess at the structure, which DFT may not use (9 atoms): 13 s on 4 vCPUs (Intel Xeon).", "Our DFT code, r²SCAN+U single point, 22 runs: from 7 s (9 atoms, 6×6×6 k-mesh, light settings) to 35 s (9 atoms, 216 k-points, spin-polarised, light settings) on 4 vCPUs (Intel Xeon), summing to 6.8 min.", "Our DFT code, r²SCAN+U single point, 19 runs (spin-polarised): from 5 s (18 atoms, 90 k-points, light settings) to 2.6 min (36 atoms, 64 k-points, light settings) on 16 vCPUs, summing to 8.4 min.", "Our DFT code, r²SCAN+U search for the lowest filling of the orbitals, 3 runs (spin-polarised, light settings): from 10 s (9 atoms, 16 k-points) to 1.8 min (36 atoms, 6 k-points) on 4 vCPUs (Intel Xeon), summing to 2.1 min.", "Our DFT code, r²SCAN+U relaxation, 27 runs (spin-polarised): from 8 s (9 atoms, 7×7×7 k-mesh, 6 steps) to 6.0 min (36 atoms, 72 k-points, 19 steps) on 16 vCPUs, summing to 45 min.", "Our DFT code, r²SCAN+U single point, 5 runs (spin-polarised): from 18 s (9 atoms, 4×4×4 k-mesh) to 3.0 min (18 atoms, 108 k-points, light settings) on 4 vCPUs (Intel Xeon), summing to 5.3 min.", "Our DFT code, r²SCAN+U single point (36 atoms, 64 k-points, spin-polarised, light settings): 3.1 min on 16 vCPUs (Intel Xeon).", "Our DFT code, r²SCAN+U relaxation, 2 runs (9 atoms, spin-polarised): 20 s (864 k-points, 2 steps) and 30 s (7×7×7 k-mesh, 6 steps) on 16 vCPUs (Intel Xeon).", "Our DFT code, r²SCAN+U single point with band energies, 2 runs (18 atoms, 350 k-points, spin-polarised): 29 s (bands at 75 k-points) and 48 s (bands at 424 k-points) on 16 vCPUs (AMD EPYC).", "Our DFT code, r²SCAN+U single point with density of states (18 atoms, 72 k-points, 576-point k-mesh for the density of states, spin-polarised): 58 s on 16 vCPUs (Intel Xeon).", "Our DFT code, r²SCAN+U+SOC single point with density of states (18 atoms, 72 k-points, 576-point k-mesh for the density of states): 5.1 min on 16 vCPUs (Intel Xeon).", "Together these used 18 vCPU-hours."]}}